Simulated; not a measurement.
{"formula": "AgGaS2", "space_group": "I-42d", "property": "orbital make-up of the electronic states", "method": {"name": "r²SCAN, with Löwdin's projections of the states", "program": "our DFT code", "known_error": "In our tests on 61 crystals, our DFT code and VASP agreed within 0.05 eV on a centre and 1 point on a share nine times in ten, but another choice of orbitals often changes a share by 10 to 60% of itself, and typically moves a centre by 0.1 eV, or by 0.3 for an early metal's d and 0.7 for a metal's p."}, "notes": ["Our DFT code projects the states on free atoms' orbitals, made orthogonal by Löwdin's method, and our own script averages over energy, so counts and shares are approximate.", "A shell's centre is the mean energy of the middle 80% of its filled states, over all its element's atoms, and its marks are the means around their 10% and 90% points. Its count includes its share of the bonds, so a formally empty shell has one too.", "Energies are from the valence-band top, and states are counted down to −12 eV, or −17 for Ga 4s, Ga 4p and S 3p. A shell may have gaps between its marks, so its centre is a mean and needn't be a level. Weight in a distant band can pull a mark far out, and the centre too.", "The shares of the highest filled and the lowest empty state are means over any states that are degenerate with them. Those within 0.3 eV can differ, since a flatter band nearby can outweigh that state.", "The remaining notes are on the crystal's structure and ground state.", "r²SCAN puts Cu's and Ag's filled d levels too high, so such a compound's gap is typically 0.6 to 1.1 eV too narrow, and can close."], "caution": "Some of these results are doubtful; see the notes after them.", "structure": {"cell": {"a": 5.756, "c": 10.392}, "sites": [["Ag", "4a", 0, 0, 0], ["Ga", "4b", 0, 0, 0.5], ["S", "8d", 0.2893, 0.25, 0.125]], "relaxed_in": "r²SCAN", "starting_structure": "a calculated one from the Materials Project"}, "values": {"filled_shells": {"Ag 4d": {"electrons_per_atom": 9.8, "centre_eV": -2.9, "lower_mark_eV": -4.2, "upper_mark_eV": -1.1}, "Ga 4s": {"electrons_per_atom": 1.0, "centre_eV": -8.11, "lower_mark_eV": -13.8, "upper_mark_eV": -4.4}, "Ga 4p": {"electrons_per_atom": 1.7, "centre_eV": null, "lower_mark_eV": null, "upper_mark_eV": -2.0}, "S 3p": {"electrons_per_atom": 4.7, "centre_eV": -3.11, "lower_mark_eV": -5.8, "upper_mark_eV": -0.7}}, "shares_within_0.3_eV_of_the_valence_band_top_percent": {"S 3p": 64, "Ag 4d": 31, "Ga 4p": 2, "the rest": 3}, "shares_within_0.3_eV_of_the_conduction_band_bottom_percent": {"Ga 4s": 26, "S 3p": 11, "Ag 4d": 1, "the rest": 62}, "shares_of_the_highest_filled_state_percent": {"S 3p": 69, "Ag 4d": 28, "the rest": 2}, "shares_of_the_lowest_empty_state_percent": {"Ga 4s": 27, "S 3p": 4, "the rest": 68}}, "ground_state": {"method": "r²SCAN", "program": "our DFT code", "energy_above_hull_meV_per_atom": 0, "magnetic_order": "none"}, "notes_on_the_results": {"notes": ["Part of Ga 4p lies far down, among the s bands, which pull its lower mark down to −13.2 eV, and can pull its centre too, which comes out at −6.50 eV, so neither is given as a value.", "The rest of the states lies in shells that aren't named, such as most elements' outer s, or in no orbital, as between the atoms. At the conduction-band bottom it is so large that the named shells are a poor description. Most metals' empty p shells aren't projected on, so their neighbours' counts and shares take in part of that weight.", "The remaining notes are on the crystal's structure and ground state.", "The crystal's relaxation began in space group Cc with 8 atoms in the primitive cell, and ended within 0.03 Å of the higher symmetry of space group I-42d."]}, "run_times": {"this_property": ["Our DFT code, r²SCAN single point with density of states (8 atoms, 5×5×5 k-mesh, 11×11×11 k-mesh for the density of states): 56 s on 16 vCPUs (Intel Xeon)."]}}